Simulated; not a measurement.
{"formula": "Al2O3", "space_group": "Pna2_1", "property": "elastic stiffness", "method": {"name": "r²SCAN, from the stresses under strains of about 1% with the atoms relaxed, at 0 K", "program": "dft", "known_error": "In our tests of r²SCAN on semiconductors and insulators without moments, the bulk modulus was typically 6% from the measured one (167 crystals), and the shear modulus 4%, mostly too high (57)."}, "notes": ["The constants are the independent ones, in Voigt's notation, with x along a and y in the plane of a and b.", "The first three moduli are a polycrystal's, as Hill's means of Reuss's and Voigt's bounds, and they give the sound speeds and the Debye temperature. The hydrostatic bulk modulus is a single crystal's, in the limit of zero pressure. The minimum conductivity is Cahill's estimate of what vibrations alone would carry in the same solid fully disordered, at high temperature, and isn't the crystal's.", "An elastically stable crystal can still have unstable vibrations.", "The remaining notes are on the crystal's structure and ground state.", "A real form can lie above another if it is made at high pressure or temperature. DFT can also misrank two forms, as r²SCAN puts rutile above anatase, and hcp Co above bcc.", "The gap in r²SCAN is typically 20 to 30% too narrow, by our tests."], "structure": {"cell": {"a": 4.837, "b": 8.311, "c": 8.937}, "sites": [["Al", "4a", 0.1733, 0.0305, 0], ["Al", "4a", 0.1838, 0.66, 0.0098], ["Al", "4a", 0.1862, 0.346, 0.788], ["Al", "4a", 0.1771, 0.3476, 0.2007], ["O", "4a", 0.0206, 0.8243, 0.1288], ["O", "4a", 0.0214, 0.4881, 0.6353], ["O", "4a", 0.0186, 0.1685, 0.1411], ["O", "4a", 0.1566, 0.6686, 0.3742], ["O", "4a", 0.1568, 0.999, 0.4053], ["O", "4a", 0.1566, 0.3388, 0.3996]], "relaxed_in": "r²SCAN", "starting_structure": "a measured one from the Crystallography Open Database"}, "values": {"bulk_modulus_GPa": 223, "shear_modulus_GPa": 117, "young_modulus_GPa": 298, "poisson_ratio": 0.28, "elastically_stable": true, "elastic_constants_GPa": {"C11": 417, "C12": 163, "C13": 128, "C22": 371, "C23": 131, "C33": 377, "C44": 113, "C55": 90.4, "C66": 141}, "density_g_per_cm3": 3.77, "hydrostatic_bulk_modulus_GPa": 222, "bulk_modulus_bounds_GPa": [222, 223], "shear_modulus_bounds_GPa": [115, 118], "universal_anisotropy_index": 0.13, "bulk_over_shear_modulus": 1.91, "young_moduli_along_x_y_z_GPa": [331, 288, 317], "linear_compressibilities_along_x_y_z_per_TPa": [1.28, 1.54, 1.68], "longitudinal_sound_speed_km_per_s": 10.0, "transverse_sound_speed_km_per_s": 5.57, "mean_sound_speed_km_per_s": 6.2, "debye_temperature_K": 888, "minimum_lattice_thermal_conductivity_W_per_m_K": 2.7}, "measured": ["Measured on Al2O3 (α, R-3c): Debye temperature 1035 K (low-temperature limit).", "Measured on Al2O3 (α, R-3c): Debye temperature 1045 K (calorimetric, from low-temperature specific heat).", "Measured on Al2O3 (phase not stated): Debye temperature 923 K.", "Measured on Al2O3 (hexagonal, R-3c): Poisson's ratio 0.26 (ceramic).", "Measured on Al2O3 (phase not stated): Poisson's ratio 0.26 (298 K, approximate value).", "Measured on Al2O3 (phase not stated): Poisson's ratio 0.23 (ceramic, 99.5% purity).", "Measured on Al2O3 (phase not stated): Young's modulus 390 GPa (298 K).", "Measured on Al2O3 (phase not stated): Young's modulus 400 GPa (bulk value).", "Measured on Al2O3 (R-3c): Young's modulus 380 GPa (FP fiber).", "Measured on Al2O3 (trigonal, R-3c): bulk modulus 251 GPa (polycrystal, 293 K).", "Measured on Al2O3 (R-3c): bulk modulus 255 GPa.", "Measured on Al2O3 (phase not stated): bulk modulus 243 GPa (ceramic).", "Measured: density 3.72 g/cm³ (κ).", "Measured on Al2O3 (α, R-3c): longitudinal speed of sound 11.15 km/s (acoustic velocity for backward Brillouin scattering).", "Measured on Al2O3 (phase not stated): longitudinal speed of sound 10822 m/s (ceramic).", "Measured on Al2O3 (sapphire, R-3c): longitudinal speed of sound 10.86 km/s.", "Measured on Al2O3 (phase not stated): shear modulus 162 GPa.", "Measured on Al2O3 (R-3c): shear modulus 158 GPa (ceramic, 298 K, nominal 99.9% Al2O3, typical value).", "Measured on Al2O3 (phase not stated): shear modulus 148 GPa (ceramic).", "Measured on Al2O3 (R-3c): transverse speed of sound 6.4 km/s (ceramic, 298 K, density 3.90 g/cm3).", "Measured on Al2O3 (R-3c): transverse speed of sound 6.373 km/s (polycrystal, 298 K, ultrasonic interferometry).", "Measured on Al2O3 (corundum, R-3c): transverse speed of sound 6.37 km/s."], "ground_state": {"method": "r²SCAN", "program": "dft", "energy_above_hull_meV_per_atom": 24, "magnetic_order": "none"}, "notes_on_the_results": {"notes": ["The remaining notes are on the crystal's structure and ground state.", "The crystal lies 24 meV per atom above another structure of this formula, a measured one (COD 2300448) in space group R-3c."]}, "run_times": {"this_property": ["r²SCAN relaxation in a fixed cell for the elastic constants, 5 runs (40 atoms, 54 k-points): from 7 s (4 steps) to 10 s (5 steps) on one H100 GPU, summing to 41 s.", "r²SCAN relaxation in a fixed cell for the elastic constants, 2 runs (40 atoms, 54 k-points): 32 s (3 steps) and 48 s (4 steps) on 16 vCPUs (Intel Xeon 6975P-C).", "Together these used 21 vCPU-minutes and 41 s of an H100."]}}